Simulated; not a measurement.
{"molecule": "Au(CNMe)", "what": "How (methyl isocyanide)gold ionises, takes up an electron and breaks into ions, in the gas", "formula": "C2H3AuN", "ligands": {"CNMe": "methyl isocyanide"}, "about": "Each species is calculated as one molecule in vacuum, in its lowest form found. Molecules are chosen to fill series, and some have never been made.", "series": ["The ions of M(CNMe), in the gas", "The ions of AuL (L neutral), in the gas", "Ions by the loss of CNMe from M(CNMe), in the gas", "Ions by the loss of L from AuL (L neutral), in the gas"], "method": {"program": "PySCF 2.15.1, with density fitting. Our own code converges most of its orbitals, by direct minimisation, moves the atoms, and does some of its sums in a faster order.", "structures": "Relaxed in ωB97X-D3(BJ) and def2-TZVP (def2-SVP on C and H past 12 atoms), with core potentials beyond Kr, and with diffuse s and p functions for an anion. Differences of its forces gave the harmonic vibrations. Hirshfeld's charges and spins rest on spherical, spin-restricted Hartree–Fock atoms in their ground configurations, with fractional fillings.", "search": "A neutral's shapes, conformers and spins were searched with the learned potential OrbMol-v2, and then with DFT. Each ion was relaxed in its likely spins, first in def2-SVP, from the neutral's structure, from forms that the potential proposed and, with up to 8 atoms, from stretched and bent ones. It's the lowest form that any start reached, even if its bonds changed. Other isomers weren't searched for, and may lie lower.", "energies": "Differences of single points on those structures, with all electrons and scalar relativity (X2C), in x2c-TZVPPall with diffuse s, p and d functions (on H, x2c-TZVPall with a diffuse s). Each electronic state is the lowest found in ωB97X-D3(BJ), and the other methods start from it. Open shells are unrestricted, and so is a singlet where that was found to lower it. The main method is ωB97M-V, whose VV10 term is added after convergence, and B2GP-PLYP is a double hybrid. Each species has the spin that is lowest in ωB97M-V, unless all three other functionals put another lower. PBE0, and r²SCAN more so, tend to spread a hole or an extra electron too widely, which makes such ions too stable. An anion counts only if it holds its electron, in ωB97M-V and at its own structure, since the energy of one that doesn't depends on the basis.", "CCSD(T)": "On BHandHLYP's determinant of the same state, in x2c-QZVPPall with diffuse s to f functions (on H, x2c-TZVPPall with diffuse s and p). The empty orbitals are cut to the natural ones with fillings over about 10⁻⁴, and MP2 adds the rest. The valence is correlated, with the outer core of groups 1 to 12 and the filled d shell of groups 13 and 14. It isn't extrapolated to a complete basis.", "shared_terms": "Every method's value includes the same spin–orbit shift, from two-component X2C with Boettger's screening, in a split-valence basis, with 30% exact and 70% non-collinear Slater exchange, whose spin part is scaled where a transition metal's spin would otherwise change. In tests that scaling itself lowered a state by up to 0.14 eV (2% of an ionisation energy), and which states had it isn't recorded. The shift can also miss much of a degenerate level's lowering, which matters most in small radicals of heavy metals. Adiabatic values and thresholds are for 0 K, with the same unscaled zero-point energies. Vertical ones have none. An affinity is positive where the anion lies below the neutral.", "neutrals_whose_search_was_refined_in_PBE0-D3(BJ)_in_dft": ["CNMe"]}, "checks_against_measurements": ["On 24 measured vertical ionisation energies of transition metals' compounds (d⁰ and d¹⁰ halides and oxides, metallocenes and two carbonyls), ωB97M-V is off by a mean of 0.22 eV (2.3%), which passes the limit of 5% that was set beforehand, as do its trends. It had no case like this one, so this counts as unchecked.", "On 23 measured adiabatic ionisation energies of transition metals' compounds (small oxides, carbonyls, Cp compounds and three monofluorides), ωB97M-V is off by a mean of 0.22 eV (2.9%), which passes the limit of 5% that was set beforehand, as do its trends. It had no case like this one, so this counts as unchecked.", "On 36 measured adiabatic electron affinities of transition metals' compounds (mostly oxides and carbonyls, with only two halides), ωB97M-V is off by a mean of 0.20 eV (9.8%), which passes the limit of 12% that was set beforehand, as do its trends. It had no case like this one, so this counts as unchecked.", "On 14 measured vertical detachment energies (two thirds of them of metal halides' closed-shell anions), ωB97M-V is off by a mean of 0.13 eV (2.7%), but that is too few to judge. It gave no value for 1 more. Its mean signed error is -2.0%, and its largest is 0.22 eV. Its differences between related molecules are 17% off, and 5 of the 5 that are clearly not zero have the right sign. The other methods' mean errors are PBE0-D3(BJ) 11.1% on 14, r²SCAN-D4 15.0% on 14, B2GP-PLYP-D3(BJ) 5.4% on 14, CCSD(T) 1.2% on 14.", "On 16 measured thresholds of dissociative ionisation (of halomethanes, three hydrides and three carbonyls), ωB97M-V is off by a mean of 0.25 eV (2.1%), which passes the limit of 3% that was set beforehand, as do its trends. It had no case like this one, so this counts as unchecked.", "Vertical affinities and the other thresholds have no check of their own."], "check_of_the_search": "120 of these molecules, of up to 25 atoms, were drawn at random and calculated again from other starts, with twice the search. Of 63 main-group ones, 59 kept their ionisation energies and adiabatic affinity within 0.05 eV (about 0.5% of an ionisation energy), and in 1 a value changed by over 0.2 eV or only one search found the ion. Of 57 with a transition metal, 54 kept their ionisation energies and adiabatic affinity within 0.05 eV (about 0.5% of an ionisation energy), and in none a value changed by over 0.2 eV or only one search found the ion.", "check_in_a_second_code": "Psi4 1.11 repeated ωB97M-V's single points for 56 small molecules drawn at random, from its own first guess and with no search for the electronic state. Of 99 adiabatic ionisation energies and affinities, 88 agree within 0.02 eV (about 0.2% of an ionisation energy, or 1% of an affinity), and 9 differ by over 0.1 eV. In 8 of those Psi4's total energies are the higher, as they would be if it stopped in a higher state. The median difference is 0.3 meV. ", "doubts": ["Some of these results are doubtful; see the notes after them."], "ionisation": {"vertical_ionisation_energy": {"eV": {"ωB97M-V": 6.24, "PBE0-D3(BJ)": 6.44, "r²SCAN-D4": 6.71, "B2GP-PLYP-D3(BJ)": 6.42, "CCSD(T)": 6.43}, "agreement": "They agree on its sign, and span 0.47 eV (8% of ωB97M-V's).", "of_which_eV": {"spin–orbit": 0.04}}, "adiabatic_ionisation_energy": {"eV": {"ωB97M-V": 6.18, "PBE0-D3(BJ)": 6.33, "r²SCAN-D4": 6.56, "B2GP-PLYP-D3(BJ)": 6.32, "CCSD(T)": 6.34}, "agreement": "They agree on its sign, and span 0.38 eV (6% of ωB97M-V's).", "of_which_eV": {"zero-point": 0.04, "spin–orbit": 0.02}}, "the_ion's_relaxation_from_the_neutral's_structure_in_ωB97M-V_eV": -0.08, "the_orbital_that_is_emptied_in_ωB97M-V": {"percent_on": {"Au 6s": 67, "C 2s": 12, "Au 5d": 5, "beyond the free atoms' filled and partly filled shells": 13}, "rms_radius_Å": 1.7, "without_that_electron_it_is_a": "singlet"}}, "attachment": {"adiabatic_electron_affinity": {"the_ion_is": "loosely held pieces", "eV": {"ωB97M-V": 1.57, "PBE0-D3(BJ)": 1.56, "r²SCAN-D4": 1.5, "B2GP-PLYP-D3(BJ)": 1.72, "CCSD(T)": 1.88}, "agreement": "They agree on its sign, and span 0.38 eV (24% of ωB97M-V's).", "of_which_eV": {"zero-point": 0.02, "spin–orbit": -0.08}}, "anion's_vertical_detachment_energy": {"the_ion_is": "loosely held pieces", "eV": {"ωB97M-V": 2.37, "PBE0-D3(BJ)": 2.56, "r²SCAN-D4": 2.79, "B2GP-PLYP-D3(BJ)": 2.67, "CCSD(T)": 2.8}, "agreement": "They agree on its sign, and span 0.43 eV (18% of ωB97M-V's).", "of_which_eV": {"spin–orbit": 0.03}}, "the_extra_electron's_orbital_in_the_relaxed_anion_in_ωB97M-V": {"percent_on": {"Au 6s": 98}, "rms_radius_Å": 1.9, "without_that_electron_it_is_a": "doublet"}, "notes": ["At the neutral's structure, Au(CNMe)⁻ isn't bound in these calculations, so no vertical affinity is given.", "Au(CNMe)⁻ has 1 stretched or broken Au–C bond (6.01 Å). Without the long bond, its pieces are Au (Hirshfeld charge -0.84) and C2H3N (Hirshfeld charge -0.16).", "A spectrum is unlikely to show the adiabatic value, since that form is so unlike the neutral, and a barrier may lie between them.", "In the search's def2-SVP, the lowest form with the neutral's bonds is a triplet 1.5 eV higher, which may not be a minimum.", "With its dipole of 7.5 D in ωB97M-V, the neutral probably does hold an electron at its own structure, in a diffuse orbital, by up to a few tenths of an eV."]}, "breaking": {"a_threshold_is": "The least energy that an electron has to bring, for two parts at rest in their lowest forms. An ion can appear later than that, since no barrier or rate of breaking is calculated, and attachment happens only at the molecule's resonances, which aren't calculated either. A negative threshold means that the step gives out energy. To break a bond into neutrals or an ion pair, an electron usually has to excite the molecule first, which can take several eV more than the energy given. Only the breaks that are listed were calculated, and another, such as one within a ligand or the loss of H2 or HX, may need less.", "breaks": [{"parts": [{"species": "Au", "name": "gold atom", "spins": {"Au": "doublet", "Au⁺": "singlet", "Au⁻": "singlet"}, "in_ωB97M-V_eV": {"adiabatic ionisation energy": 8.91, "adiabatic electron affinity": 1.87}}, {"species": "CNMe", "name": "methyl isocyanide", "spins": {"CNMe": "singlet", "CNMe⁺": "doublet", "CNMe⁻": "doublet"}, "in_ωB97M-V_eV": {"adiabatic ionisation energy": 11.43, "adiabatic electron affinity, to CNMe⁻ (as loosely held pieces)": -0.23}, "notes": ["CNMe⁻ has 1 stretched or broken N–C bond (3.40 Å). Without the long bond, its pieces are CN (Hirshfeld charge -0.92) and CH3 (Hirshfeld charge -0.08).", "In the search's def2-SVP, the lowest form with the neutral's bonds is a doublet 0.9 eV higher, which may not be a minimum."]}], "thresholds": [{"bond dissociation energy at 0 K": "Au(CNMe) → Au + CNMe", "eV": {"ωB97M-V": 0.84, "PBE0-D3(BJ)": 1.05, "r²SCAN-D4": 1.35, "B2GP-PLYP-D3(BJ)": 1.02, "CCSD(T)": 0.97}, "agreement": "They agree on its sign, and span 0.51 eV (61% of ωB97M-V's).", "of_which_eV": {"zero-point": -0.02, "spin–orbit": 0.14}}, {"dissociative ionisation": "e⁻ + Au(CNMe) → Au⁺ + CNMe + 2 e⁻", "eV": {"ωB97M-V": 9.75, "PBE0-D3(BJ)": 10.33, "r²SCAN-D4": 10.95, "B2GP-PLYP-D3(BJ)": 10.26, "CCSD(T)": 10.13}, "agreement": "They agree on its sign, and span 1.20 eV (12% of ωB97M-V's).", "of_which_eV": {"zero-point": -0.02, "spin–orbit": 0.16}, "dissociation_energy_of_Au(CNMe)⁺_into_these_in_ωB97M-V_eV": 3.57}, {"dissociative ionisation": "e⁻ + Au(CNMe) → Au + CNMe⁺ + 2 e⁻", "eV": {"ωB97M-V": 12.28, "PBE0-D3(BJ)": 12.24, "r²SCAN-D4": 12.42, "B2GP-PLYP-D3(BJ)": 12.29, "CCSD(T)": 12.23}, "agreement": "They agree on its sign, and span 0.19 eV (2% of ωB97M-V's).", "of_which_eV": {"zero-point": -0.02, "spin–orbit": 0.14}, "dissociation_energy_of_Au(CNMe)⁺_into_these_in_ωB97M-V_eV": 6.1}, {"dissociative attachment": "e⁻ + Au(CNMe) → Au⁻ + CNMe", "eV": {"ωB97M-V": -1.03, "PBE0-D3(BJ)": -1.0, "r²SCAN-D4": -0.91, "B2GP-PLYP-D3(BJ)": -1.12, "CCSD(T)": -1.31}, "agreement": "They agree on its sign, and span 0.40 eV (39% of ωB97M-V's).", "of_which_eV": {"zero-point": -0.02, "spin–orbit": 0.11}, "dissociation_energy_of_Au(CNMe)⁻_into_these_in_ωB97M-V_eV": 0.55}, {"dissociative attachment": "e⁻ + Au(CNMe) → Au + CNMe⁻ (as loosely held pieces)", "eV": {"ωB97M-V": 1.08, "PBE0-D3(BJ)": 1.37, "r²SCAN-D4": 1.45, "B2GP-PLYP-D3(BJ)": 1.19, "CCSD(T)": 1.13}, "agreement": "They agree on its sign, and span 0.37 eV (34% of ωB97M-V's).", "of_which_eV": {"zero-point": -0.28, "spin–orbit": 0.14}, "dissociation_energy_of_Au(CNMe)⁻_into_these_in_ωB97M-V_eV": 2.65}, {"ion pair": "e⁻ + Au(CNMe) → Au⁺ + CNMe⁻ (as loosely held pieces) + e⁻", "eV": {"ωB97M-V": 9.98, "PBE0-D3(BJ)": 10.65, "r²SCAN-D4": 11.05, "B2GP-PLYP-D3(BJ)": 10.43, "CCSD(T)": 10.29}, "agreement": "They agree on its sign, and span 1.07 eV (11% of ωB97M-V's).", "of_which_eV": {"zero-point": -0.28, "spin–orbit": 0.16}}]}], "notes": ["In ωB97M-V the lowest dissociative ionisation here is e⁻ + Au(CNMe) → Au⁺ + CNMe + 2 e⁻, at 9.75 eV. It's the lowest in the other methods too.", "In ωB97M-V the lowest dissociative attachment here is e⁻ + Au(CNMe) → Au⁻ + CNMe, at -1.03 eV. It's the lowest in the other methods too."]}, "structures": [{"species": "Au(CNMe)", "spin": "doublet", "⟨S²⟩_in_ωB97M-V": 0.75, "starts_relaxed": {"by the learned potential": 48, "by DFT": 5}, "in_ωB97X-D3(BJ)": {"parts": [{"part": "Au", "count": 1, "Hirshfeld_charge_e": -0.16, "Hirshfeld_spin": 0.9}, {"part": "CNMe", "count": 1, "distances_Å": {"Au–C": 2.054}, "Hirshfeld_charge_e": 0.16, "Hirshfeld_spin": 0.1}], "zero_point_energy_eV": 1.265, "harmonic_wavenumbers_cm⁻¹": "33 36 239 280 281 988 1154 1154 1462 1496 1496 2336 3091 3179 3179", "atoms_Å": "Au 0.000 0.000 0.000; C 0.581 1.143 -1.605; N 0.902 1.789 -2.509; C 1.298 2.585 -3.622; H 2.357 2.829 -3.529; H 0.709 3.502 -3.636; H 1.129 2.025 -4.542"}}, {"species": "Au(CNMe)⁺", "spin": "singlet", "spins_relaxed": ["singlet", "triplet"], "starts_relaxed": {"by the learned potential": 22, "by DFT": 4}, "in_ωB97X-D3(BJ)": {"parts": [{"part": "Au", "count": 1, "Hirshfeld_charge_e": 0.6}, {"part": "CNMe", "count": 1, "distances_Å": {"Au–C": 1.962}, "Hirshfeld_charge_e": 0.4}], "zero_point_energy_eV": 1.304, "harmonic_wavenumbers_cm⁻¹": "148 149 327 392 392 962 1150 1150 1454 1482 1482 2445 3100 3200 3200", "atoms_Å": "Au 0.000 0.000 0.000; C -0.200 1.944 -0.167; N -0.317 3.077 -0.264; C -0.462 4.501 -0.385; H -0.705 4.732 -1.422; H 0.480 4.966 -0.099; H -1.266 4.820 0.278"}}, {"species": "Au(CNMe)⁻", "spin": "singlet", "spins_relaxed": ["singlet", "triplet"], "starts_relaxed": {"by the learned potential": 22, "by DFT": 4}, "in_ωB97X-D3(BJ)": {"parts": [{"part": "Au", "count": 1, "Hirshfeld_charge_e": -0.84}, {"part": "CNMe", "count": 1, "distances_Å": {"Au–C": 6.013}, "Hirshfeld_charge_e": -0.16}], "zero_point_energy_eV": 1.245, "harmonic_wavenumbers_cm⁻¹": "46 46 70 300 301 913 1117 1117 1412 1477 1477 2288 3112 3202 3202", "atoms_Å": "Au 0.000 0.000 0.000; C 1.099 3.266 -4.928; N 0.890 2.638 -3.974; C 0.631 1.859 -2.792; H -0.418 1.935 -2.513; H 1.237 2.217 -1.963; H 0.868 0.813 -2.970"}}], "notes_on_the_results": {"doubts": ["ωB97M-V is 0.43 eV from CCSD(T) for the anion's vertical detachment energy (and over 0.35 eV for 1 threshold), so the main value is unsure."]}, "run_times": ["search over shapes, conformers and spins, with the learned potential OrbMol-v2 (7 atoms): 31 s on 4 vCPUs (AMD EPYC).", "ωB97X-D3(BJ) relaxations of a neutral species, with its vibrations, and its single points in four functionals and with spin–orbit coupling, and its ions at that structure, its Hartree–Fock orbitals and its dipole in small fields, in PySCF, 3 runs (1 to 7 atoms): 77 to 967 s each on 4 vCPUs (AMD EPYC).", "CCSD(T) in a quadruple-zeta basis, in PySCF, 5 runs (7 atoms): 111 to 675 s each on 16 vCPUs (AMD EPYC).", "search over the ions' shapes, conformers and spins, with the learned potential OrbMol-v2, 2 runs (6 to 7 atoms): 18 to 36 s each on 4 vCPUs (AMD EPYC, Intel Xeon).", "ωB97X-D3(BJ) relaxations of a cation, with its vibrations, and its single points in four functionals and with spin–orbit coupling, in PySCF, 3 runs (1 to 7 atoms): 55 to 206 s each on 4 vCPUs (AMD EPYC).", "ωB97X-D3(BJ) relaxations of an anion, with its vibrations, and its single points in four functionals and with spin–orbit coupling, in PySCF, 3 runs (1 to 7 atoms): 75 to 552 s each on 4 vCPUs (AMD EPYC).", "CCSD(T) in a quadruple-zeta basis, in PySCF, 6 runs (1 to 6 atoms): 36 to 85 s each on 4 vCPUs (AMD EPYC, Intel Xeon)."]}